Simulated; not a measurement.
{"formula": "CsNpGeI6", "space_group": "C2", "property": "magnetic ordering temperature, exchange couplings and magnons", "method": {"name": "r²SCAN+U (U = 1 eV on Np) fit to collinear orders' energies, with a classical Monte Carlo", "program": "The DFT code and UppASD 6.0.2", "known_error": "Our tests had too few crystals with such spins to give its error."}, "notes": ["These values belong to the calculated collinear order, which may well not be the real one, and another order would have others.", "The couplings are from the energies of collinear orders, with the relaxed crystal held. 12 runs were made, in cells of up to 36 atoms. The k-meshes have 9 to 12 points.", "The Curie–Weiss temperature is much rougher than an ordering temperature, and can have the wrong sign where couplings compete.", "With the same couplings, quantum spins S would have mean-field and Curie–Weiss temperatures (S + 1)/S times as large as these classical ones.", "With a U the couplings and magnons may still be too strong. Classical spins order too low, which can hide that in the temperature.", "The remaining notes are on the crystal's structure and ground state.", "The ground state's moments on neptunium are the spins alone, without the orbital moments that spin–orbit coupling brings. The real moments on neptunium, and their order, may be quite different, or they may vanish.", "An order of f orbitals can distort a crystal far more here than it really does.", "With spin–orbit coupling a gap in r²SCAN+U is usually too narrow, so it needn't be nearer the real one than the gap without.", "r²SCAN+U can choose the wrong magnetic order, or give one to a crystal that really has none."], "caution": "Some of these results are doubtful; see the notes after them.", "structure": {"cell": {"a": 7.991, "b": 13.642, "c": 8.632, "beta": 89.87}, "sites": [["Cs", "2a", 0, 0, 0], ["Np", "2b", 0, 0.3321, 0.5], ["Ge", "2b", 0, 0.6665, 0.5], ["I", "4c", 0.1364, 0.5046, 0.2963], ["I", "4c", 0.1754, 0.815, 0.2987], ["I", "4c", 0.1961, 0.181, 0.2942]], "relaxed_in": "r²SCAN+U (U = 1 eV on Np)", "starting_structure": "a calculated one from the Alexandria database"}, "values": {"curie_temperature_K": null}, "ground_state": {"method": "r²SCAN+U", "program": "dft", "energy_above_hull_meV_per_atom": 25, "magnetic_order": "ferromagnetic", "kind_of_order_is_decided_in_this_method": false}, "notes_on_the_results": {"notes": ["Because of the f moments of Np, none of the figures below is given as a value.", "They are fitted to E = −Σ J e·e over pairs of unit vectors, so a positive J favours parallel spins. There are 3 couplings, out to 8.6 Å, which take in those of longer bonds. The fit misses the energies by 0.00 meV per spin, where those energies span 0.08 meV per spin. The spins are Np 4.0 μB, by the orders' net moments. Spin–orbit coupling is left out, and the functional describes the f moments of Np badly, so what follows may be far from the truth.", "The chief couplings in meV, each with the first atom's number of such neighbours: Np–Np +0.02 (4 at 7.91 Å), +0.02 (2 at 7.99 Å), 0.00 (2 at 8.63 Å).", "All of one atom's couplings add up to: Np +0.11 meV.", "In the model this order is stable against every small turn, so no spiral, canting or other order lies lower.", "In a classical Monte Carlo (UppASD) it orders at 0.26 K, against 0.42 K in mean field. The Curie–Weiss temperature is +0.42 K for these classical spins.", "Magnons, by UppASD's linear spin-wave theory without anisotropy: their band is 0.08 meV wide, and the stiffness D of ħω = Dq² is 0.34 meV Å², the geometric mean of three principal values that run from 0.06 to 0.95. That is an exchange stiffness A of 0.00 pJ/m.", "The remaining notes are on the crystal's structure and ground state.", "The magnetic order is undecided, since the lowest states are too close to rank with confidence. The spins lie 7.9 Å or more apart and hardly couple, so they would be paramagnetic at all but the lowest temperatures."]}, "run_times": {"this_property": ["r²SCAN+U single point, 6 runs (spin-polarised): from 56 s (18 atoms, 12 k-points) to 4.5 min (36 atoms, 9 k-points) on 16 vCPUs (Intel Xeon), summing to 13 min.", "r²SCAN+U single point, 6 runs (18 atoms, 12 k-points, spin-polarised): 4.9 to 8.2 min each on 4 vCPUs (Intel Xeon), summing to 38 min.", "UppASD, classical Heisenberg Monte Carlo temperature scan with the model's ground state and spin waves (1 spin and 4 couplings per cell, supercells of some thousands of spins): 23 s on 16 vCPUs (AMD EPYC).", "Together these used 6.0 vCPU-hours."]}}